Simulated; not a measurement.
{"formula": "LaB6", "space_group": "Pm-3m", "property": "the elastic constants, and the bulk, shear and Young's moduli", "method": {"name": "small strains, starting from the crystal as relaxed in revPBE", "program": "our DFT code", "run_in": "revPBE", "as_run": ["Our DFT code strained the relaxed crystal, in revPBE."], "in_general": "The cell is strained slightly along each independent direction, its atoms are relaxed, and the elastic constants are read from the stresses, in the ground state's own method and magnetic order. The moduli are Hill's means for a dense polycrystal at 0 K. They say how a perfect crystal gives at first, and nothing of when it yields or breaks. Our DFT code, VASP or ABINIT gives the forces and stresses, and our own scripts fit the constants to them. Outside our DFT code they also relax the atoms, and they correct VASP's stress for its cutoff."}, "notes": ["Our DFT code strained the relaxed crystal, in revPBE."], "structure": {"cell": {"a": 4.175}, "sites": [["La", "1a", 0, 0, 0], ["B", "6f", 0.1998, 0.5, 0.5]], "relaxed_in": "revPBE", "starting_structure": "a measured one from the Crystallography Open Database"}, "values": {"bulk_modulus_in_GPa": 169, "shear_modulus_in_GPa": 125, "Young's_modulus_in_GPa": 301}, "notes_on_the_results": {"notes": ["Elastic constants in GPa (atoms relaxed under strains of about 2%): C₁₁ = 458, C₁₂ = 24.0, C₄₄ = 85.0.", "A polycrystal, by Hill's mean: bulk modulus 169 GPa, shear modulus 125 GPa, Young's modulus 301 GPa, Poisson's ratio 0.20."]}, "run_times": {"this_calculation": ["Our DFT code, revPBE relaxation in a fixed cell for the elastic constants, 2 runs (7 atoms, 16×16×16 k-mesh, 5 steps): 20 s each on 16 vCPUs (AMD EPYC)."]}}